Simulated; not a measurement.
{"formula": "Ba2SeICl", "space_group": "P3m1", "property": "effective masses", "method": {"name": "r²SCAN+rVV10 without spin–orbit coupling or phonons, as the bare bands' conductivity masses, averaged over each edge's carriers at 300 K", "program": "The DFT code and BoltzTraP2 26.3.1", "known_error": "We have no test on bands as narrow as its holes', whose masses depend strongly on the functional, and whose real carriers often hop as small polarons, while in our tests the electrons' masses of 12 semiconductors were 8% off HSE06's."}, "notes": ["A carrier's mass is the harmonic mean over directions.", "The distance to the next band is the least at one k-point, among the states within 0.1 eV of the edge.", "Spin–orbit coupling on its heavy atoms can change the masses markedly.", "Coordinates of k are in the reciprocal axes of the conventional cell.", "The remaining notes are on the crystal's structure and ground state.", "The gap in r²SCAN+rVV10 is typically 20 to 30% too narrow, by our tests."], "values": {"electron_mass_mₑ": 0.6, "electron_masses_by_direction_mₑ": {"in the ab plane": 0.82, "along c": 0.4}, "electron_density_of_states_mass_mₑ": 0.59, "effective_density_of_conduction_states_at_300_K_per_cm3": 1.1e+19, "conduction_bottom_at": "Γ", "distance_to_the_next_conduction_band_eV": 0.27, "hole_mass_mₑ": 7.3, "hole_masses_by_direction_mₑ": {"in the ab plane": 5.3, "along c": 28}, "hole_density_of_states_mass_mₑ": 21, "effective_density_of_valence_states_at_300_K_per_cm3": 2.4e+21, "valence_top_at": "near k = (0.38, 0.12, 0.2)", "distance_to_the_next_valence_band_eV": 0.01}, "structure": {"cell": {"a": 5.272, "c": 8.117}, "sites": [["Ba", "1a", 0, 0, 0], ["Ba", "1b", "1/3", "2/3", 0.4661], ["Se", "1a", 0, 0, 0.3782], ["I", "1c", "2/3", "1/3", 0.7517], ["Cl", "1b", "1/3", "2/3", 0.069]], "relaxed_in": "r²SCAN+rVV10", "starting_structure": "a calculated one from the Alexandria database"}, "ground_state": {"method": "r²SCAN+rVV10", "program": "dft", "energy_above_hull_meV_per_atom": 127, "magnetic_order": "none"}, "run_times": {"this_property": ["r²SCAN+rVV10 single point with band energies, 3 runs (5 atoms, 75 k-points): from 7 s (bands at 1 k-point) to 8 s (bands at 4 k-points) on 4 vCPUs (Intel Xeon), summing to 23 s.", "r²SCAN+rVV10 single point with band energies, 4 runs (5 atoms, 75 k-points): from 7 s (bands at 189 k-points) to 11 s (bands at 320 k-points) on 16 vCPUs (Intel Xeon), summing to 38 s.", "BoltzTraP2, band interpolation and Boltzmann transport (5 atoms, 5 bands, 437 irreducible k-points): 22 s on 4 vCPUs (AMD EPYC).", "Together these used 13 vCPU-minutes."]}}